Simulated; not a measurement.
{"material": "amorphous Si₆₆La₃₄ oxynitride with 6% N", "family": "silicate, aluminate and oxynitride glasses", "design": {"Al": 0, "Mg": 0, "Sr": 0, "La": 34, "Y": 0, "Sc": 0, "Ta": 0, "Ti": 0, "nitrogen": 6}, "nominal_atomic_percent": {"Si": 23.77, "La": 12.24, "O": 60.15, "N": 3.84}, "method": "A learned potential (a NEP fitted to r²SCAN) cooled 16 melts of about 400 atoms from 3878 K at 7 K/ps in LAMMPS. Anions were kept from pairing in the melts, and any percentage of N in the name is of the anions. The densities and neighbours are the potential's, at 300 K, over the 16 that stayed amorphous. The mean coordination counts the anions around a cation, which lie within 3.2 Å of La and 2.1 Å of Si, or 0.1 Å more for nitrogen. The neighbours are counted in the same way. The rest are means over small cells, which the potential quenched faster. r²SCAN in the DFT code relaxed the atoms without spin, in a cell whose volume the potential had set, and HSE06 was run on the result. A gap lies between a cell's highest filled and lowest empty levels at Γ, so tail and defect states count. The formation energy is from the elements' crystals and O₂ and N₂ molecules, with no correction. The quench is many orders of magnitude faster than any real melt's, and the glass has no hydrogen or pores, so a deposited film may be denser or lighter. This composition may crystallise, unmix or lose nitrogen when it is really melted.", "check_against_measurements": {"summary": "This method's density was compared with 56 measurements on bulk silicate, aluminate and oxynitride glasses, of which 23 were new after the potential's last refit. It was 4% low on average and 11% low at worst, in the only glass with Ta, and a change between two glasses was off by 3.7% (root mean square). Only one glass had Ti, and every one with nitrogen also had Mg, Sr, Sc, Y or La. The number density is the same quantity over the known mean mass, so it has the same errors. No deposited film was compared, and nor was any gap, formation energy or coordination number.", "properties": {"density": {"bar": "met", "least_change_taken_as_resolved": "8%"}, "number density": {"bar": "met", "least_change_taken_as_resolved": "8%"}}}, "density_g_per_cm3": {"mean": 3.83, "standard_error": 0.011}, "atoms_per_nm3": {"mean": 68.155, "standard_error": 0.195}, "mean_coordination": {"mean": 5.038, "standard_error": 0.012}, "formation_energy_ev_per_atom": {"mean": -3.077, "standard_error": 0.008}, "r2scan_gap_ev": {"mean": 3.841, "standard_error": 0.035}, "hse06_gap_ev": {"mean": 5.025, "standard_error": 0.048}, "each_glass_density_g_per_cm3": [3.895, 3.798, 3.819, 3.86, 3.811, 3.85, 3.79, 3.817, 3.857, 3.915, 3.733, 3.847, 3.781, 3.843, 3.863, 3.804], "neighbours": {"La": {"O": {"number": 6.69, "distance_angstrom": 2.571}, "N": {"number": 0.352, "distance_angstrom": 2.705}}, "Si": {"O": {"number": 3.633, "distance_angstrom": 1.637}, "N": {"number": 0.373, "distance_angstrom": 1.708}}}, "small_cells": {"asked": 6, "relaxed": 6, "with_hse06": 6, "whose_relaxation_ended_early": 0, "with_crystalline_order": 0}, "run_times": ["a learned potential's quench at 7 K/ps in LAMMPS, 4 melts to a run, 4 runs (397 to 400 atoms): 3,238 to 4,984 s each on 4 vCPUs (AMD EPYC).", "a learned potential's quench of 6 small cells in LAMMPS (78 atoms): 182 s on 4 vCPUs (AMD EPYC).", "r²SCAN relaxation, 6 runs (78 to 83 atoms): 31 to 148 s each on 16 vCPUs (AMD EPYC, Intel Xeon).", "r²SCAN single point, 6 runs (78 to 83 atoms): 9 to 14 s each on 16 vCPUs (AMD EPYC, Intel Xeon).", "HSE06 single point, 6 runs (78 to 83 atoms): 15 to 27 s each on 16 vCPUs (AMD EPYC, Intel Xeon)."]}